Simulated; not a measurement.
{"formula": "BaAgAuGeS4", "space_group": "C2", "property": "lattice thermal conductivity", "of": {"temperature_K": 600}, "method": {"name": "the phonons' Boltzmann equation with three-phonon, four-phonon and isotope scattering, and wave-like tunnelling between branches, on forces from r²SCAN+rVV10", "program": "The DFT code, phono3py 4.13 and FourPhonon 1.3, with our own scripts for the force constants", "known_error": "In our tests near 300 K, some in PBEsol, crystals that were too anharmonic for this method or had imaginary modes came out at 0.3 to 4 times the measured value."}, "notes": ["Ag and Au are ordered here on sites with like surroundings, over which a real sample may mix them at random. The conductivity is the ordered model's. Scattering by disorder is left out, so the disordered alloy's may be several times lower, above all where it mixes unlike masses.", "An element's sites are numbered in the order in which the structure lists them.", "Wavevectors q are in the reciprocal axes of the conventional cell.", "The values leave out spin–orbit coupling.", "The remaining notes are on the crystal's structure and ground state.", "r²SCAN+rVV10 puts Cu's and Ag's filled d levels too high, so such a compound's gap is typically 0.6 to 1.1 eV too narrow, and can close."], "caution": "Some of these results are doubtful; see the notes after them.", "values": {"conductivity_W_per_m_K": null}, "structure": {"cell": {"a": 9.522, "b": 8.074, "c": 6.59, "beta": 130.75}, "sites": [["Ag", "2a", 0, 0, 0], ["Ba", "2b", 0, 0.3073, 0.5], ["Au", "2a", 0, 0.6407, 0], ["Ge", "2b", 0, 0.8124, 0.5], ["S", "4c", 0.1765, 0.6514, 0.8682], ["S", "4c", 0.1816, 0.9718, 0.486]], "relaxed_in": "r²SCAN+rVV10", "starting_structure": "a calculated one from the Open Quantum Materials Database"}, "ground_state": {"method": "r²SCAN+rVV10", "program": "dft", "energy_above_hull_meV_per_atom": 10, "magnetic_order": "none"}, "notes_on_the_results": {"notes": ["The conductivity isn't settled, since in displacements as large as thermal motion's at 600 K the cubic forces are 30.0% of the harmonic ones, and we trust force constants of the lattice at rest only up to 30%. The fitted force constants give no imaginary phonon.", "Its phonons' widths are on average 12.1% of their frequencies, where we trust this perturbation theory only up to 8%. Without four-phonon scattering, whose calculated rates are unsure once they are so high, the mean width would be 5.3%. The solution itself came to 0.51 W/(m K), as a mean over directions. That and the figures below may be far off, and count as no values. In our tests, crystals that were too anharmonic mostly came out at 0.4 to 0.9 times their measured conductivities, but CuI at 4 times. The force constants were fitted to the forces in 178 randomly displaced supercells, with Born charges found by perturbation theory with r²SCAN.", "By direction, the solution came to 0.53 W/(m K) along a, 0.47 along b and 0.72 along c, and its principal values are 0.33, 0.47 and 0.72. The lowest lies 5° from the normal to b and c.", "The heat capacity is 1.69 MJ/(m³ K). In displacements as large as classical thermal motion's, the cubic forces are 30% of the harmonic ones. The strongest bonds set that figure, which says little of a loosely held atom. Over all the modes, most of which carry little heat, the phonons' widths are on average 12.1% of their frequencies, and would be 5.3% without four-phonon scattering. Four-phonon collisions make 34% of the scattering of those that carry the heat.", "Half of the heat is carried by phonons below 25 cm⁻¹, and nine tenths below 76, in a spectrum that reaches 412 and whose widest gap runs from 320 to 346. Half is carried by free paths of over 10 nm, in modes that hold 0.48% of the heat capacity. Half is carried by phonons that are faster than 1.5 km/s, and half by those that live longer than 5.4 ps. These medians follow whichever modes still carry the heat, so more scattering can raise them. Those figures are of the mean over directions. In the worst one, half of the heat is carried by modes that hold 0.41% of the heat capacity, and the carriers' velocities have a median component that way of 0.95 km/s, and their lifetimes a median of 4.3 ps. In the best, those are 0.36%, 1.3 km/s and 5.0 ps.", "By frequency, in steps of 20 cm⁻¹ from zero, the shares of the heat are 38, 33, 10, 11, 2 and 3%, with 4% above 120. By branch, counted from the lowest at each wavevector, the first 6 carry 21, 34, 17, 3, 5 and 5%, and the other 18 together 15%.", "These are the 8 modes with the largest shares of the heat on this mesh of 1,386 wavevectors, each with its number of equivalent wavevectors, its frequency, speed and lifetime, and their joint share: branch 2 at q = (0, 1/9, 0), ×2, 8 cm⁻¹, 1.7 km/s, 140 ps, 5.5%; branch 3 at q = (0, 1/9, 0), ×2, 14 cm⁻¹, 2.9 km/s, 24 ps, 2.9%; branch 2 at q = (1/7, 1/9, −1/11), ×4, 14 cm⁻¹, 1.9 km/s, 28 ps, 2.8%; branch 2 at q = (1/7, 0, −1/11), ×2, 10 cm⁻¹, 1.8 km/s, 54 ps, 2.7%; branch 3 at q = (1/7, 1/9, −1/11), ×4, 26 cm⁻¹, 3.7 km/s, 6.0 ps, 2.2%; branch 1 at q = (0, 0, 1/11), ×2, 9 cm⁻¹, 1.8 km/s, 37 ps, 2.2%; branch 3 at q = (1/7, 0, −1/11), ×2, 23 cm⁻¹, 4.1 km/s, 7.8 ps, 2.1%; branch 2 at q = (0, 1/9, 1/11), ×4, 13 cm⁻¹, 1.8 km/s, 20 ps, 1.8%. The modes nearest Γ also stand for the longer waves that the mesh misses, so their shares, and those of the lowest frequencies, depend on the mesh. The four-phonon rates are sampled at random, so the lifetime and share of a mode that is scattered mostly that way can be far off.", "It would be 47% higher without four-phonon scattering, the same with one isotope of each element, and the same by relaxation times, which treat every collision as resisting the flow. Tunnelling between modes gives 31% of it, or 0.16 W/(m K), which is left out of the shares of the heat above. Our own correction for the longest sound waves, which phono3py's mesh samples poorly, gives 10% of the conductivity. In grains of 100 nm, whose walls scatter every phonon, it is 0.44 W/(m K), or 86% as much. That includes 0.16 W/(m K) of tunnelling, which was calculated again with the walls' scattering added to the modes' widths. Of the heat in those grains, tunnelling aside, half is carried below 28 cm⁻¹ and nine tenths below 82, and the lowest three branches carry 65%. With tunnelling, the conductivity within such a grain is 0.48 W/(m K) along a, 0.38 along b and 0.64 along c. Tunnelling isn't calculated again for the mean values without four-phonon scattering and with one isotope of each element, but is held at 0.16 W/(m K).", "By the fitted force constants, the lowest optical mode at Γ is 44 cm⁻¹, with 53% of its kinetic energy on Ba, 18% on Ag, 16% on S (12% on S2) and 11% on Au; and the lowest mode of the waves that double the cell, at q = (1, 0, 1/2), is 30 cm⁻¹, with 48% of its kinetic energy on Au, 21% on S (13% on S1) and 20% on Ag. Under 40 cm⁻¹ the fit can be off by tens of cm⁻¹, and can hide a weak instability. A mode can be low because its atoms are heavy, so these shares needn't show which atom is held most loosely.", "At 600 K its phonons are strongly damped. Heat then also shifts their frequencies, which is left out, and can change the value by a third or more.", "A separate calculation of its harmonic spectrum, by frozen waves, found no imaginary mode at its own wavevectors."]}, "run_times": {"this_property": ["Drawing of randomly displaced supercells: 2 s on 4 vCPUs (Intel Xeon).", "r²SCAN+rVV10 single point, 146 runs: from 7 s (40 atoms, 9 k-points) to 17 s (40 atoms, 12 k-points) on 16 vCPUs (AMD EPYC), summing to 24 min.", "r²SCAN+rVV10 single point, 36 runs (24 atoms): from 17 s to 24 s (both of those: 12 k-points) on 4 vCPUs (AMD EPYC), summing to 13 min.", "r²SCAN DFPT permittivity and Born charges with their ground state (8 atoms, 5×5×5 k-mesh, further k-points of its own for the field's response): 31 s on 16 vCPUs (AMD EPYC).", "phono3py and FourPhonon, phonon Boltzmann transport with three-phonon scattering and randomly sampled four-phonon processes, after a fit of force constants to given forces (8 atoms, 1,386 three-phonon q-points): 4.7 min on 16 vCPUs (AMD EPYC).", "Together these used 8.8 vCPU-hours."]}}